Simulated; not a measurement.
{"formula": "CaZrGe2O7", "space_group": "C2", "property": "orbital make-up of the electronic states", "method": {"name": "r²SCAN, with Löwdin's projections of the states", "program": "our DFT code", "known_error": "In our tests on 61 crystals, our DFT code and VASP agreed within 0.05 eV on a centre and 1 point on a share nine times in ten, but another choice of orbitals often changes a share by 10 to 60% of itself, and typically moves a centre by 0.1 eV, or by 0.3 for an early metal's d and 0.7 for a metal's p."}, "notes": ["Our DFT code projects the states on free atoms' orbitals, made orthogonal by Löwdin's method, and our own script averages over energy, so counts and shares are approximate.", "A shell's centre is the mean energy of the middle 80% of its filled states, over all its element's atoms, and its marks are the means around their 10% and 90% points. Its count includes its share of the bonds, so a formally empty shell has one too.", "What a shell has below the lowest energy that is counted, as in the 2s bands of N, O and F, is left out, so its count can be short.", "Energies are from the valence-band top, and states are counted down to −12 eV, or −17 for Ge 4s. A shell may have gaps between its marks, so its centre is a mean and needn't be a level. Weight in a distant band can pull a mark far out, and the centre too.", "The shares of the highest filled and the lowest empty state are means over any states that are degenerate with them. Those within 0.3 eV can differ, since a flatter band nearby can outweigh that state.", "The empty d shell of Ca is projected on for the shares, and not for the counts.", "The d shell of Ca is wide enough to take in part of the neighbours' states, so its weight in the filled states can be too high.", "The remaining notes are on the crystal's structure and ground state.", "The gap in r²SCAN is typically 20 to 30% too narrow, by our tests."], "caution": "Some of these results are doubtful; see the notes after them.", "structure": {"cell": {"a": 7.001, "b": 8.818, "c": 4.885, "beta": 101.56}, "sites": [["Ca", "2a", 0, 0, 0], ["Zr", "2a", 0, 0.6059, 0], ["Ge", "4c", 0.22, 0.283, 0.4196], ["O", "2b", 0, 0.2141, 0.5], ["O", "4c", 0.1106, 0.7922, 0.2686], ["O", "4c", 0.1903, 0.452, 0.2293], ["O", "4c", 0.2313, 0.6352, 0.7955]], "relaxed_in": "r²SCAN", "starting_structure": "a calculated one from the Open Quantum Materials Database"}, "values": {"filled_shells": {"Zr 4d": {"electrons_per_atom": 1.7, "centre_eV": -2.85, "lower_mark_eV": -5.0, "upper_mark_eV": -1.1}, "Ge 4s": {"electrons_per_atom": 0.5, "centre_eV": -6.76, "lower_mark_eV": -7.6, "upper_mark_eV": -5.3}, "Ge 4p": {"electrons_per_atom": 1.0, "centre_eV": -3.67, "lower_mark_eV": -4.9, "upper_mark_eV": -2.0}, "O 2p": {"electrons_per_atom": 5.1, "centre_eV": -1.91, "lower_mark_eV": -4.8, "upper_mark_eV": -0.4}}, "shares_within_0.3_eV_of_the_valence_band_top_percent": {"O 2p": 97, "Ca 3d": 1, "the rest": 1}, "shares_within_0.3_eV_of_the_conduction_band_bottom_percent": {"Ge 4s": 21, "O 2p": 12, "Zr 4d": 4, "Ge 4p": 2, "Ca 3d": 1, "the rest": 59}, "shares_of_the_highest_filled_state_percent": {"O 2p": 98, "Ca 3d": 1, "the rest": 1}, "shares_of_the_lowest_empty_state_percent": {"Ge 4s": 20, "O 2p": 10, "Ge 4p": 2, "Ca 3d": 1, "Zr 4d": 1, "the rest": 67}}, "ground_state": {"method": "r²SCAN", "program": "our DFT code", "energy_above_hull_meV_per_atom": 5, "magnetic_order": "none"}, "notes_on_the_results": {"notes": ["The rest of the states lies in shells that aren't named, such as most elements' outer s, or in no orbital, as between the atoms. At the conduction-band bottom it is so large that the named shells are a poor description. Most metals' empty p shells aren't projected on, so their neighbours' counts and shares take in part of that weight."]}, "run_times": {"this_property": ["Our DFT code, r²SCAN single point with density of states, 2 runs (11 atoms, 150 k-points, 1,200-point k-mesh for the density of states): 29 to 31 s each on 16 vCPUs (AMD EPYC).", "Of these, the runs added for the analysis of the shells (methods run: r²SCAN) used 8.3 vCPU-minutes.", "Of these, the runs added for the analysis of the band edges (methods run: r²SCAN) used 7.7 vCPU-minutes.", "A calculation may also rest on runs that weren't added for it."]}}